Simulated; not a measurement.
{"formula": "Ca(PF6)2", "space_group": "P-4m2", "property": "effective masses", "method": {"name": "r²SCAN+rVV10 without spin–orbit coupling or phonons, as the bare bands' conductivity masses, averaged over each edge's carriers at 300 K", "program": "The DFT code and BoltzTraP2 26.3.1"}, "notes": ["A carrier's mass is the harmonic mean over directions.", "The distance to the next band is the least at one k-point, among the states within 0.1 eV of the edge.", "The remaining notes are on the crystal's structure and ground state.", "The gap of a halide in r²SCAN+rVV10 is typically 25 to 35% too narrow, by our tests."], "caution": "Some of these results are doubtful; see the notes after them.", "values": {"electron_mass_mₑ": 0.66, "electron_masses_by_direction_mₑ": {"in the ab plane": 0.65, "along c": 0.68}, "electron_density_of_states_mass_mₑ": 0.65, "effective_density_of_conduction_states_at_300_K_per_cm3": 1.3e+19, "conduction_bottom_at": "Γ", "distance_to_the_next_conduction_band_eV": 0.43, "hole_mass_mₑ": 6.0, "hole_masses_by_direction_mₑ": {"in the ab plane": 8.4, "along c": 3.8}, "hole_density_of_states_mass_mₑ": 8.9, "effective_density_of_valence_states_at_300_K_per_cm3": 6.7e+20, "valence_top_at": "M", "distance_to_the_next_valence_band_eV": 0.0}, "structure": {"cell": {"a": 5.118, "c": 7.269}, "sites": [["Ca", "1a", 0, 0, 0], ["P", "2g", 0, 0.5, 0.2537], ["F", "2g", 0, 0.5, 0.0209], ["F", "2g", 0, 0.5, 0.4673], ["F", "8l", 0.2203, 0.2743, 0.2398]], "relaxed_in": "r²SCAN+rVV10", "starting_structure": "a calculated one, made by putting other elements into a structure from the Materials Project or the Crystallography Open Database and relaxing it with the learned potential PET-OMat"}, "ground_state": {"method": "r²SCAN+rVV10", "program": "dft", "energy_above_hull_meV_per_atom": 21, "magnetic_order": "none"}, "notes_on_the_results": {"on_the_method": {"known_error": "We have no test on bands as narrow as its holes', whose masses depend strongly on the functional, and whose real carriers often hop as small polarons, while in our tests the electrons' masses of 12 semiconductors were 8% off HSE06's."}}, "run_times": {"this_property": ["r²SCAN+rVV10 single point with band energies (15 atoms, 64 k-points, bands at 39 k-points): 13 s on 4 vCPUs (AMD EPYC).", "r²SCAN+rVV10 single point with band energies, 4 runs (15 atoms, 64 k-points): from 11 s (bands at 191 k-points) to 31 s (bands at 320 k-points) on 16 vCPUs (AMD EPYC), summing to 72 s.", "BoltzTraP2, band interpolation and Boltzmann transport (15 atoms, 7 bands, 269 irreducible k-points): 6 s on 4 vCPUs (AMD EPYC).", "Together these used 20 vCPU-minutes."]}}